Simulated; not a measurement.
{"formula": "BaGeO3", "space_group": "P2_12_12_1", "property": "core-level binding energy in X-ray photoemission", "of": {"line": "O 1s"}, "method": {"name": "HSE06 without the valence electrons' spin–orbit coupling, with a core electron taken out of one atom in a supercell of 80 atoms, and the valence electrons relaxed (ΔSCF)", "program": "dft", "known_error": "In our tests without moments, this calculation in HSE06 missed 25 measured lines of B to Ti by 0.45 eV on average, mostly on the low side."}, "notes": ["The hole leaves the supercell charged. The DFT code adds 0.59 eV for its periodic images, with the electrons' permittivity of 3.1 that it gives in r²SCAN.", "Counted from the valence band's top, an energy tells as much of that top as of the atom's charge, and a spectrum that is counted from the Fermi level would lie higher.", "The sites of O are numbered as the structure lists them, and a value without a site is the mean over its atoms.", "The energies are the calculation's own, with no measured line to set their scale. In the supercell, the DFT code's search for a lower state of the electrons was off. Satellites, vibrations and surfaces are left out.", "The remaining notes are on the crystal's structure and ground state.", "A real form can lie above another if it is made at high pressure or temperature. DFT can also misrank two forms, as r²SCAN puts rutile above anatase, and hcp Co above bcc.", "The gap in r²SCAN is typically 20 to 30% too narrow, by our tests."], "values": {"binding_energy_from_the_valence_band_top_eV": 526.72, "binding_energy_from_the_valence_band_top_by_site_eV": {"O1": 527.49, "O2": 526.31, "O3": 526.36}, "counted_from": "the valence band's top"}, "structure": {"cell": {"a": 4.625, "b": 5.733, "c": 12.88}, "sites": [["Ba", "4a", 0.2239, 0.1832, 0.3606], ["Ge", "4a", 0.1745, 0.8072, 0.5761], ["O", "4a", 0.2096, 0.2864, 0.9491], ["O", "4a", 0.2371, 0.1025, 0.5884], ["O", "4a", 0.2446, 0.6154, 0.6757]], "relaxed_in": "r²SCAN", "starting_structure": "a calculated one from the Materials Project"}, "ground_state": {"method": "r²SCAN", "program": "dft", "energy_above_hull_meV_per_atom": 15, "magnetic_order": "none"}, "notes_on_the_results": {"notes": ["The same calculation in plain r²SCAN gives a mean of 528.22 eV. Part of that difference is the core's own, and alike in all of the element's crystals.", "The remaining notes are on the crystal's structure and ground state.", "The crystal lies 15 meV per atom above another structure of this formula, one from OQMD in space group C2/c."]}, "run_times": {"this_property": ["HSE06 single point (20 atoms, 16 k-points): 45 s on 16 vCPUs (AMD EPYC).", "r²SCAN DFPT permittivity and Born charges with their ground state (20 atoms, 24 k-points, 6×6×6 k-mesh for the field's response in a reduced basis): 5.8 min on 16 vCPUs (AMD EPYC).", "pydefect, image-charge correction: 3 s on 4 vCPUs (AMD EPYC).", "HSE06 ΔSCF core-level binding energy from a ground state and a spin-polarised core-hole run, 3 runs (80 atoms, 4 k-points): 30 to 43 min each on 32 vCPUs (Intel Xeon), summing to 1.8 h.", "r²SCAN single point (20 atoms, 16 k-points): 6 s on 4 vCPUs (AMD EPYC).", "r²SCAN ΔSCF core-level binding energy from a ground state and a spin-polarised core-hole run, 3 runs (80 atoms, 4 k-points): 52 to 95 s each on 16 vCPUs, summing to 3.3 min.", "Together these used 60 vCPU-hours."]}}